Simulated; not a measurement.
{"formula": "Sc2ZrFe", "space_group": "Imm2", "property": "orbital make-up of the electronic states", "method": {"name": "r²SCAN, with Löwdin's projections of the states", "program": "our DFT code", "known_error": "In our tests on 61 crystals, our DFT code and VASP agreed within 0.05 eV on a centre and 1 point on a share nine times in ten, but another choice of orbitals often changes a share by 10 to 60% of itself, and typically moves a centre by 0.1 eV, or by 0.3 for an early metal's d and 0.7 for a metal's p."}, "notes": ["Our DFT code projects the states on free atoms' orbitals, made orthogonal by Löwdin's method, and our own script averages over energy, so counts and shares are approximate.", "A shell's centre is the mean energy of the middle 80% of its filled states, over all its element's atoms, and its marks are the means around their 10% and 90% points. Its count includes its share of the bonds, so a formally empty shell has one too.", "Energies are from the Fermi level, and states are counted down to −12 eV, or −17 for Sc 3d and Zr 4d. A shell may have gaps between its marks, so its centre is a mean and needn't be a level. Weight in a distant band can pull a mark far out, and the centre too.", "Densities of states are of both spins, and are converged to about 5%, except beside narrow peaks and in dips. Those at the Fermi level are averaged over about 0.1 eV, so beside a steep edge they take in its tail.", "The rest of the states lies in shells that aren't named, such as most elements' outer s, or in no orbital, as between the atoms. Most metals' empty p shells aren't projected on, so their neighbours' counts and shares take in part of that weight.", "The d shell of Sc is wide enough to take in part of the neighbours' states, so its weight in the filled states and at the Fermi level can be too high.", "The remaining notes are on the crystal's structure and ground state.", "r²SCAN puts the magnetic metals Cr, Fe and Co too low in energy beside many of their compounds, so one that has been made can seem unstable, most of all where that element is among its competing phases.", "r²SCAN can give a metal moments that are too large, or that the real one lacks, and can choose the wrong order."], "structure": {"cell": {"a": 3.331, "b": 4.915, "c": 9.756}, "sites": [["Sc", "2a", 0, 0, 0], ["Sc", "2b", 0, 0.5, 0.2033], ["Zr", "2a", 0, 0, 0.4053], ["Fe", "2b", 0, 0.5, 0.7099]], "relaxed_in": "r²SCAN", "starting_structure": "a calculated one from the Alexandria database"}, "values": {"filled_shells": {"Sc 3d": {"electrons_per_atom": 1.8, "centre_eV": -1.26, "lower_mark_eV": -2.7, "upper_mark_eV": -0.2}, "Zr 4d": {"electrons_per_atom": 3.4, "centre_eV": -1.5, "lower_mark_eV": -2.8, "upper_mark_eV": -0.4}, "Fe 3d": {"electrons_per_atom": 7.0, "centre_eV": -1.61, "lower_mark_eV": -2.6, "upper_mark_eV": -0.5}}, "states_at_the_fermi_level_per_eV_per_atom": 0.96, "mean_states_per_eV_per_atom_in_ranges_from_the_fermi_level": {"−1.5 to 0 eV": 1.32, "−0.3 to 0 eV": 1.08, "0 to 0.3 eV": 0.85, "0 to 1.5 eV": 0.99}, "shares_at_the_fermi_level_percent": {"Sc 3d": 43, "Zr 4d": 22, "Fe 3d": 19, "the rest": 16}, "states_at_the_fermi_level_per_eV_per_atom_of_its_element": {"Sc 3d": 0.83, "Zr 4d": 0.86, "Fe 3d": 0.72}}, "ground_state": {"method": "r²SCAN", "program": "our DFT code", "energy_above_hull_meV_per_atom": 123, "magnetic_order": "antiferromagnetic"}, "notes_on_the_results": {"notes": ["Within 1.5 eV of the Fermi level the density of states, per eV and atom and averaged over about 0.1 eV, is highest (1.63) at −1.30 eV. It stays above half of that from −2.83 to +0.18 eV, which reaches beyond those 1.5 eV. Within 1.5 eV of the Fermi level it is lowest (0.62) at +0.40 eV.", "The remaining notes are on the crystal's structure and ground state.", "Another structure of this formula, one from Alexandria in space group Cmcm, lies 27 meV per atom below the crystal."]}, "run_times": {"this_property": ["Our DFT code, r²SCAN single point with density of states (8 atoms, 308 k-points, 1,960-point k-mesh for the density of states, spin-polarised): 70 s on 16 vCPUs (AMD EPYC)."]}}